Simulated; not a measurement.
{"formula": "La2OTe2", "space_group": "Ibam", "property": "relaxed structure and formation energy", "method": {"name": "r²SCAN+rVV10", "program": "dft"}, "notes": ["A learned potential took the relaxation's first steps, and DFT finished it. No distortion of lower symmetry was looked for, except any that an order of spins or orbitals brings, so the crystal may be unstable against one.", "The values with spin–orbit coupling rest on a further run, with no atom moved. All the others leave it out.", "The hull is built from a list of measured and predicted phases of these elements, in the same method. Most of those were relaxed by a learned potential and then loosely by DFT, which in a few left the potential's cell as it was.", "The formation energy is relative to double hcp La, O₂ molecules and trigonal Te.", "Our list of phases has no other structure of this formula, so none was compared.", "Without spin–orbit coupling, a narrow gap in r²SCAN+rVV10 of a compound of Sb, Te, Hg or Tl can be too wide as well as too narrow.", "With spin–orbit coupling a gap in r²SCAN+rVV10 is usually too narrow, so it needn't be nearer the real one than the gap without."], "caution": "Some of these results are doubtful; see the notes after them.", "structure": {"cell": {"a": 6.837, "b": 12.998, "c": 6.313}, "sites": [["La", "8j", 0.1872, 0.0998, 0], ["O", "4a", 0, 0, 0.25], ["Te", "8j", 0.1719, 0.3521, 0]], "relaxed_in": "r²SCAN+rVV10", "before_relaxation": {"source": "a calculated one from the Alexandria database", "space_group": "Ibam", "cell": {"a": 6.923, "b": 13.002, "c": 6.33}, "sites": [["La", "8j", 0.1875, 0.0993, 0], ["O", "4a", 0, 0, 0.25], ["Te", "8j", 0.1691, 0.3522, 0]]}}, "values": {"formation_energy_eV_per_atom": -2.568, "energy_above_hull_meV_per_atom": 45, "cohesive_energy_eV_per_atom": 5.83, "band_gap_eV": 0.54, "gap_is_direct": false, "least_direct_gap_eV": 0.92, "density_g_per_cm3": 6.5, "volume_Å3_per_atom": 28.05, "magnetic_order": "none", "formation_energy_with_spin_orbit_eV_per_atom": -2.564, "band_gap_with_spin_orbit_eV": 0.34, "least_direct_gap_with_spin_orbit_eV": 0.8, "dimensions_of_bonding": 3, "is_polar": false, "nearest_neighbours_Å": {"La–O": 2.41, "La–Te": 3.28}, "neighbours": {"La": "2 O at 2.41 Å (82° apart) and 6 Te at 3.28 to 3.58 Å [distorted LaO₂Te₆ triangular dodecahedron]", "O": "4 La at 2.41 Å", "Te": "6 La at 3.28 to 3.58 Å"}, "shortest_distances_of_other_pairs_Å": {"La–La": 3.64}, "lowest_mixture_of_other_formulas": [{"formula": "La2Te3", "space_group": "Pnma", "share_of_atoms": 0.5, "formation_energy_eV_per_atom": -1.885, "structure_is_by_analogy": true}, {"formula": "La2O2Te", "space_group": "I4/mmm", "share_of_atoms": 0.5, "formation_energy_eV_per_atom": -3.34, "structure_is_from": "the Materials Project"}], "energy_above_that_mixture_meV_per_atom": 45}, "notes_on_the_results": {"notes": ["With a gap as narrow as this crystal's, r²SCAN+rVV10 can put the wrong valley lowest, as it does in Ge.", "Through its 2 O and 6 Te, La shares faces with 5 La, edges with 7 La, and corners with 6 La.", "No moments survive from a start with parallel spins.", "The band gap is indirect, from Γ to the zone-boundary point k = (0, 1, 0). The least direct gap lies at the zone-boundary point k = (0, 1, 0). Here k is in the reciprocal axes of the conventional cell."], "on_the_method": {"known_error": "On compounds with a large volume per atom in our tests, it missed measured formation enthalpies by 0.06 eV per atom and volumes by 1.7% on average. Its competing phases and elements may have used any of our builds. Put on one zero, their energies agreed within 0.13 meV per atom in nine of ten, but about one magnetic run in fifty ended in another state."}}, "run_times": {"relaxation_and_ground_state": ["The learned potential PET-MAD, first guess at the structure, which DFT may not use (10 atoms): 15 s on 4 vCPUs (AMD EPYC).", "r²SCAN+rVV10 single point, 3 runs (10 atoms): from 9 s (48 k-points) to 15 s (32 k-points, spin-polarised) on 4 vCPUs (AMD EPYC), summing to 38 s.", "r²SCAN+rVV10 relaxation (10 atoms, 72 k-points, 5 steps): 10 s on 16 vCPUs (AMD EPYC).", "r²SCAN+rVV10 single point with band energies (10 atoms, 75 k-points, bands at 95 k-points): 11 s on 16 vCPUs (AMD EPYC).", "r²SCAN+rVV10 single point with band energies (10 atoms, 75 k-points, bands at 8 k-points): 12 s on 4 vCPUs (AMD EPYC).", "r²SCAN+rVV10+SOC single point with band energies, 2 runs (10 atoms, 48 k-points): 13 s (bands at 11 k-points) and 16 s (with a search for the band edges over many further k-points) on 16 vCPUs (AMD EPYC).", "Together these used 18 vCPU-minutes."]}}